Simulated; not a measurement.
{"formula": "PdAu3", "space_group": "Pm-3m", "property": "relaxed structure and ground state", "method": {"name": "PBEsol", "program": "dft", "in_general": "The crystal is relaxed with density functional theory in a plane-wave PAW code, using PBEsol, a GGA functional, with spin. DFT starts from a learned potential's guess (PET-MAD or PET-OMat) where that lies near the starting structure, and from the starting structure too where the guess goes far. A few collinear magnetic orders are tried wherever a moment survives, and the relaxation keeps the starting symmetry unless such an order lowers it. All this is at 0 K, for perfectly ordered crystals, without zero-point energy, spin–orbit coupling, a Hubbard U or long-range dispersion forces.", "caveats": ["It usually exists as a random alloy. This is an ordered model of it, of the Cu₃Au type."]}, "values": {"volume_Å3_per_atom": 16.32, "density_g_per_cm3": 17.73, "formation_energy_eV_per_atom": -0.077, "band_gap_eV": 0.0, "magnetic_order": "none"}, "structure": {"cell": {"a": 4.027}, "sites": [["Pd", "1a", 0, 0, 0], ["Au", "3c", 0, 0.5, 0.5]], "relaxed_in": "PBEsol", "starting_structure": "a calculated one from the Materials Project", "before_relaxation": {"space_group": "Pm-3m", "cell": {"a": 4.071}, "sites": [["Pd", "1a", 0, 0, 0], ["Au", "3c", 0, 0.5, 0.5]]}}, "notes_on_the_results": {"notes": ["Relaxed PdAu₃: space group Pm-3m, 4 atoms in the primitive cell, 16.32 Å³ per atom, 17.73 g/cm³", "Neighbours: Pd has 12 Au at 2.85 Å [cuboctahedron]. Au has 4 Pd at 2.85 Å and 8 Au at 2.85 Å [cuboctahedron].", "Formation energy: −0.077 eV per atom, from fcc Pd (space group Fm-3m) and fcc Au (space group Fm-3m).", "Magnetism: no moments. No lower state came from starting with parallel spins.", "Band gap (PBEsol): none, so it is a metal. The density of states at the Fermi level, averaged over about 0.1 eV, is 0.35 per eV per atom."]}, "run_times": {"this_calculation": ["The learned potential PET-MAD, first guess at the structure, which DFT may not use (4 atoms): 17 s on 4 vCPUs (AMD EPYC).", "PBEsol single point, 4 runs (4 atoms): from 2 s (500 k-points, light settings) to 3 s (500 k-points, spin-polarised, light settings) on 4 vCPUs (AMD EPYC), summing to 11 s.", "PBEsol relaxation, 2 runs (4 atoms, 5 steps): 3 s (9×9×9 k-mesh) and 7 s (3,456 k-points) on 4 vCPUs (AMD EPYC).", "PBEsol single point with band energies (4 atoms, 686 k-points, bands at 140 k-points): 4 s on 4 vCPUs (AMD EPYC).", "Together these used 2.8 vCPU-minutes."]}}